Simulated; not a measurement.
{"formula": "CsKNpF6", "space_group": "P-31c", "property": "a calculation that gave no result", "of": {"calculation": "relaxation and ground state"}, "method": {"name": "r²SCAN", "program": "dft"}, "structure": {"left_out_as_possibly_compressed": true, "relaxed_in": null, "starting_structure": "a calculated one from the Alexandria database"}, "notes_on_the_results": {"notes": ["The electrons settled in another state when the bands were calculated."]}, "run_times": {"relaxation_and_ground_state": ["The learned potential PET-OMat, first guess at the structure, which DFT may not use (18 atoms): 15 s on 4 vCPUs (AMD EPYC).", "r²SCAN single point, 3 runs (18 atoms): from 18 s (75 k-points, light settings) to 53 s (32 k-points, spin-polarised) on 4 vCPUs (Intel Xeon), summing to 1.9 min.", "r²SCAN single point, 17 runs (spin-polarised): from 11 s (18 atoms, 75 k-points, light settings) to 10 min (36 atoms, 54 k-points, light settings) on 16 vCPUs, summing to 37 min.", "r²SCAN relaxation, 6 runs (spin-polarised): from 85 s (18 atoms, 32 k-points, 7 steps) to 5.6 min (18 atoms, 320 k-points, 7 steps) on 16 vCPUs (Intel Xeon), summing to 18 min.", "r²SCAN single point with band energies, 5 runs (18 atoms, 144 k-points, bands at 40 k-points, spin-polarised): 82 s to 2.5 min each on 16 vCPUs (Intel Xeon), summing to 8.7 min.", "Together these used 17 vCPU-hours."]}}